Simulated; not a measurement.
{"step": "CH3C(O)NCH* + O* → CH3C(O)NC* + OH*", "face": "Rh(111)", "about": "Part of a network of reactions for the thermal atomic layer deposition of Rh on itself. The slab was cut from the crystal at rev-vdW-DF2's lattice (a = 3.811 Å), and is 6.6 Å thick, with its lowest 50% of atoms held. In rev-vdW-DF2's tests of this slab with Cl, CO and an adatom, a finer k-mesh than the energies' moved an energy of adsorption by up to 0.01 eV (0.6%), a wider cell (where the site was the same) by 0.04 eV (2.1%), and more held layers by 0.06 eV (3.0%), where the percentages are of those energies' mean size. The clean slab has no moment in rev-vdW-DF2, but r²SCAN+rVV10 has a magnetic state that is 3 meV an atom lower, which isn't used.", "method": "Plane-wave PAW DFT in our DFT code. rev-vdW-DF2 made the structures and vibrations, from starts that learned potentials proposed, and r²SCAN+rVV10, optB88-vdW and RPBE are single points on those structures. optB88-vdW is close kin to rev-vdW-DF2, so their agreement shows little, and RPBE has no dispersion, so it binds large fragments too weakly. A star marks what is adsorbed. Each fragment is alone in its cell on a clean face, where a film that grows is crowded and rough. Energies are electronic, with no zero-point energy unless they say so. The slab is Rh64, with its lowest 32 atoms held, in a cell of 1.01 nm² by 25 Å, with a dipole correction. Its k-mesh is 2×2 shifted for structures and 3×3 shifted for energies, which are extrapolated from a Gaussian smearing of 0.2 eV. Each energy had a search for lower electronic states. rev-vdW-DF2's also tested for a magnet, and the other methods have spin only where it found one. Wavenumbers are with the slab held still, so by the reduced mass the stretch of a bond to one of its atoms is too low, by up to about half where that atom is much the lighter. Reactants and products are each at their lowest found, and apart, from runs that aren't among those timed here. Atoms count as bonded within 1.22 times the sum of their covalent radii plus 0.1 Å, and hollows of different stacking aren't told apart.", "search": "The learned potential PET-MAD began 18 scans and 40 guesses with the bonds half made, and refined the lowest, which it also tried at 24 other places. Another learned potential climbed from 32 copies of the lowest tops. DFT tried 4 of the lowest paths, and a lower one may exist. Moves between sites and conformers are taken to be faster than the step. One calculator jumped between all these structures, which is the likely cause of any warning on its trajectory's energy.", "known_errors": ["Against 15 barriers of small molecules on Ru, Rh, Ir and NiAl, derived from measurements (three are those of functionals that match molecular beams, one of them RPBE), the mean absolute error was 0.41 eV (46% of the mean size) in rev-vdW-DF2, 0.50 (55%) in r²SCAN+rVV10, 0.35 (39%) in optB88-vdW and 0.16 (18%) in RPBE. On average rev-vdW-DF2 put the 7 from the gas 0.56 eV (77%) too low, the 5 splittings on the surface 0.29 eV (31%) too low and the 3 recombinations 0.28 eV (22%) too high. In rev-vdW-DF2, 29 differences between them of over 0.2 eV (0.87 on average) were 58% off, and 86% had the right sign. So rev-vdW-DF2 missed our pass mark (0.2 eV and 25%, with differences under 50% off and 85% right in sign). RPBE met it. Trends between faces are barely tested. No measured case had a halogen, a precursor or a large ligand, or was on Mo or a silicide.", "A random 162 steps were searched again on PET-MAD alone, about three times as hard and from another seed. In rev-vdW-DF2 its top was over 0.1 eV lower (about 14% of a typical barrier) in 24, and that much higher in 11. Only 10 of the lower ones were converged saddles that lead to the products, and those were at most 0.5 eV lower.", "As a test of the program alone, VASP made r²SCAN+rVV10 single points on the same structures for 1099 steps of smaller fragments without spin. Its barriers differed from our DFT code's by a mean 0.004 eV (0.6% of their mean size), and by at most 0.03."], "outcome": "The top is a saddle that was converged on DFT's forces, with a negative curvature along its mode. DFT relaxations from its two sides gave the structures before and after it. Those could stop at 0.05 eV/Å, so either may be a shelf and no true minimum.", "top_above_the_reactants_eV": {"rev-vdW-DF2": 1.55, "r²SCAN+rVV10": 1.61, "optB88-vdW": 1.56, "RPBE": 1.52, "range": "0.09 eV, 6% of their mean size (0.06 eV without RPBE)"}, "reaction_energy_eV": {"rev-vdW-DF2": -0.05, "r²SCAN+rVV10": -0.09, "optB88-vdW": -0.07, "RPBE": -0.22, "range": "0.17 eV, 158% of their mean size (0.04 eV without RPBE)", "signs": "agree"}, "rates": {"about": "By transition-state theory, at kT/h over the highest in free energy of the top and the two sides, with no tunnelling, diffusion or count of equivalent paths. Where two fragments meet, a constant is per site, and is to be multiplied by both coverages. The adsorbate's atoms vibrate harmonically on a rigid slab, with imaginary modes and those under 50 cm⁻¹ raised to that, which understates the entropy of what is loosely bound.", "°C": [200, 300, 400], "forward": {"rev-vdW-DF2_zero_point_change_to_the_top_eV": -0.18, "rev-vdW-DF2_prefactor_over_the_top_at_300_°C_per_s": "4.2e+13", "log10_rate_constant_per_s": {"rev-vdW-DF2": [-1.1, 1.6, 3.4], "r²SCAN+rVV10": [-1.8, 1.0, 2.9], "optB88-vdW": [-1.2, 1.5, 3.4], "RPBE": [-0.8, 1.8, 3.7], "range": [1.0, 0.8, 0.8], "range_without_RPBE": [0.7, 0.6, 0.5]}}, "backward": {"rev-vdW-DF2_zero_point_change_to_the_top_eV": -0.14, "rev-vdW-DF2_prefactor_over_the_top_at_300_°C_per_s": "5.0e+12", "log10_rate_constant_per_s": {"rev-vdW-DF2": [-2.8, -0.1, 1.8], "r²SCAN+rVV10": [-4.0, -1.0, 1.0], "optB88-vdW": [-3.1, -0.3, 1.6], "RPBE": [-4.3, -1.3, 0.8], "range": [1.5, 1.2, 1.0], "range_without_RPBE": [1.2, 0.9, 0.8]}}}, "in_rev-vdW-DF2": {"apart": {"CH3C(O)NCH*": "C to 2 Rh; N to 2 Rh; O to 1 Rh", "O*": "O to 3 Rh", "CH3C(O)NC*": "C to 3 Rh; O to 1 Rh", "OH*": "O to 3 Rh"}, "along_the_path": {"before": {"eV_against_the_top_on_the_structures_mesh": -1.17, "parting_C1–H2_Å": 1.1, "forming_H2–O10_Å": 2.38, "bonded": "C to 2 Rh; N to 1 Rh; O to 1 Rh; O to 3 Rh"}, "top": {"eV_against_the_top_on_the_structures_mesh": 0.0, "parting_C1–H2_Å": 1.46, "forming_H2–O10_Å": 1.19, "bonded": "C to 3 Rh; N to 1 Rh; O to 1 Rh; O to 3 Rh"}, "after": {"eV_against_the_top_on_the_structures_mesh": -1.33, "parting_C1–H2_Å": 2.86, "forming_H2–O10_Å": 0.98, "bonded": "C to 3 Rh; O to 1 Rh; O to 3 Rh"}}, "at_the_top": {"bonds_to_the_slab_Å": {"C1–Rh(s)": [1.97, 2.28, 2.47], "N3–Rh(s)": [2.07], "O9–Rh(s)": [2.19], "O10–Rh(s)": [2.04, 2.15, 2.24]}, "own_bonds_Å": {"C1–N3": 1.33, "N3–C4": 1.39, "C4–C5": 1.49, "C4–O9": 1.25, "H2–O10": 1.19}, "bader_charge_e": -1.04, "bader_charges_e": {"C1": 0.18, "N3": -1.13, "C4": 1.26, "C5": 0.03, "O9": -1.08, "O10": -0.89}, "work_function_eV": {"clean": 5.43, "with_it": 4.54}, "d_band_centre_of_the_bonded_atoms_when_clean_eV": -1.77, "largest_move_of_a_slab_atom_Å": 0.15, "wavenumbers_cm-1": "1438i 59 95 114 131 164 196 229 245 255 400 436 505 516 593 625 831 975 1009 1039 1203 1240 1327 1340 1405 1414 1539 2955 3009 3071", "structure_Å": "C1 0.00 0.00 1.62; H2 1.42 -0.03 1.95; N3 -0.87 0.94 1.99; C4 -0.50 2.04 2.75; C5 -0.26 1.81 4.21; H6 -1.21 1.55 4.70; H7 0.17 2.71 4.67; H8 0.42 0.95 4.33; O9 -0.39 3.17 2.24; O10 2.50 0.10 1.49; Rh(s) -0.19 -1.30 0.15; Rh(s) -1.57 1.09 0.05; Rh(s) 1.24 1.05 0.02; Rh(s) -0.17 3.40 0.08; Rh(s) 2.58 -1.33 0.04; Rh(s) 3.93 1.05 0.04"}}, "run_times": ["a search for a fragment's poses with the learned potential PET-MAD (73 atoms): 1,168 s on 16 vCPUs (Intel Xeon).", "a search for a step's saddles with the learned potential PET-MAD (74 atoms): 1,418 s on 16 vCPUs (AMD EPYC).", "rev-vdW-DF2 search for a saddle and its ends in our DFT code, with the learned potential PET-MAD choosing the steps, 2 runs (74 atoms): 500 to 1,906 s each on 16 vCPUs (AMD EPYC, Intel Xeon).", "rev-vdW-DF2 relaxation of a slab in our DFT code (64 atoms): 27 s on 16 vCPUs (AMD EPYC).", "rev-vdW-DF2 single point on a slab in our DFT code, with a search for lower electronic states, 3 runs (64 to 74 atoms): 18 to 481 s each on 16 vCPUs (AMD EPYC, Intel Xeon).", "r²SCAN+rVV10 single point on a slab in our DFT code, with a search for lower electronic states, 2 runs (64 to 74 atoms): 101 to 208 s each on 16 vCPUs (AMD EPYC).", "optB88-vdW single point on a slab in our DFT code, with a search for lower electronic states, 2 runs (64 to 74 atoms): 40 to 69 s each on 16 vCPUs (AMD EPYC).", "RPBE single point on a slab in our DFT code, with a search for lower electronic states, 2 runs (64 to 74 atoms): 29 to 98 s each on 16 vCPUs (AMD EPYC, Intel Xeon).", "searches for saddles and their ends with a learned potential, and not DFT (74 atoms): 13 s on one shared H100.", "rev-vdW-DF2 force constants of an adsorbate by finite differences in our DFT code, 2 runs (74 atoms): 379 to 475 s each on 16 vCPUs (AMD EPYC)."]}